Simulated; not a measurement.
{"formula": "HgCd3Te4", "space_group": "P-4m2", "property": "point defect", "of": {"defect": "Tm on Hg's site"}, "method": {"name": "r²SCAN+rVV10 supercell at one k-point, searched from several starting structures in PBEsol, corrected for its size, and set against HSE06's band edges, with the 4f electrons of Tm held in the core, as many as Tm³⁺ has", "program": "VASP 6.6.1, with our DFT code for the band edges and the permittivity, and pydefect 0.10.1 for the correction", "known_error": "This sort of defect wasn't checked systematically, but donors' levels deeper than 0.1 eV were 0.4 eV from measured ones on average, and anion vacancies' 0.6 eV; any level at which the 4f shell of Tm gains or loses an electron is missing, and so is any charge that needs one; formation energies were 0.5 eV off for Schottky and Frenkel pairs, nearly all in halides, and a like calculation of neutral oxygen vacancies was 0.8 eV off."}, "notes": ["Charges from +1 to −1 were calculated, in a supercell of 48 atoms whose images lie 10.3 Å apart. There, at one mean-value k-point, away from Γ, VASP relaxed nine defect structures with PBEsol, and then, with r²SCAN+rVV10, the best at each charge that the defect held. A relaxation stops, often at its first step in the second functional, once it is predicted to gain under 4 meV more in the first or 8 meV in the second, and that gain is counted. One that runs out of steps may have up to 50 meV left. The size correction (after Kumagai and Oba) uses a static permittivity of 12.3 to 13.4 by axis.", "Only the nearest neighbours are listed, so longer bonds may be left out.", "The remaining notes are on the crystal's structure and ground state.", "The ground state's two gaps alone don't show whether spin–orbit coupling has inverted the bands.", "Without spin–orbit coupling, a narrow gap in r²SCAN+rVV10 of a compound of Sb, Te, Hg or Tl can be too wide as well as too narrow.", "With spin–orbit coupling a gap in r²SCAN+rVV10 is usually too narrow, unless the bands are inverted, so it needn't be nearer the real one than the gap without."], "caution": "Some of these results are doubtful; see the notes after them.", "values": {"host_band_gap_eV": 1.11, "stable_charges": [1, 0], "transition_levels": [{"charges": "+1/0", "above_valence_band_eV": 1.11, "below_conduction_band_eV": 0.01, "kind": "shallow donor"}], "formation_energy_with_fermi_level_at_valence_band_top_eV": {"+1": 0.34, "0": 1.44}, "formation_energy_with_fermi_level_in_mid_gap_eV": 0.89, "growth_for_these_energies": {"favours_the_defect": "most", "chemical_potentials_from_elements_at_0_K_eV": {"Tm": -3.6, "Hg": 0.0}, "in_equilibrium_with": ["elemental Hg", "solid CdTe from the Materials Project", "solid Tm₂Te₃ from the Materials Project"]}}, "structure": {"cell": {"a": 4.611, "c": 13.03}, "sites": [["Hg", "1a", 0, 0, 0], ["Cd", "1d", 0, 0, 0.5], ["Cd", "2f", 0.5, 0.5, 0.2501], ["Te", "2g", 0, 0.5, 0.1256], ["Te", "2g", 0, 0.5, 0.625]], "relaxed_in": "r²SCAN+rVV10", "starting_structure": "a calculated one from the Alexandria database"}, "ground_state": {"method": "r²SCAN+rVV10", "program": "our DFT code", "energy_above_hull_meV_per_atom": 3, "magnetic_order": "none"}, "notes_on_the_results": {"notes": ["Aligned by the mean electrostatic potential, HSE06's valence-band top lies 0.22 eV below r²SCAN+rVV10's, and its conduction-band bottom 0.20 eV above r²SCAN+rVV10's, whose gap is 0.70 eV with the supercell's settings. These values leave out spin–orbit coupling, which narrows the ground state's gap by 0.25 eV. Unless it is said below, a deep level stays put while those edges move, so its depth changes by that edge's shift.", "The level (+1/0) is shallow: no deeper state of its electron was found by a search that began in PBEsol, and a hydrogen-like model with a calculated band mass of 0.086 free-electron masses binds it by under 0.01 eV.", "At a charge of +1, it has 4 Te at 2.90 Å, where Hg had 4 Te at 2.83 Å.", "These energies put the crystal 3 meV per atom above its competing phases of other formulas, which is within the functional's error, so it is taken as level with them, which narrows the chemical potentials' range or fixes them.", "The 4f electrons of Tm are held in the core, so any band edge, level or trapping that they would bring is left out. At a charge of −1 the extra electrons spread widely from each of the search's usual starting structures that settled in PBEsol, whose conduction band lies too low. So four distorted starting structures were relaxed again at a k-point where that band lies 0.29 eV higher. The lowest structure that kept those electrons localised was relaxed in r²SCAN+rVV10 at the usual k-point, and kept them there too.", "With the Fermi level at the valence-band top, the formation energy is 3.37 eV at a charge of −1. By these runs that charge is never stable, and in a larger cell the defect may not keep it."]}, "run_times": {"this_property": ["Our DFT code, r²SCAN single point, 2 runs (8 atoms): 8 s (32 k-points) and 12 s (128 k-points) on 4 vCPUs (AMD EPYC).", "Our DFT code, r²SCAN single point with band energies, 3 runs (8 atoms): from 11 s (100 k-points, bands at 3 k-points) to 29 s (100 k-points, bands at 63 k-points) on 4 vCPUs (AMD EPYC), summing to 52 s.", "Our DFT code, HSE06 single point (8 atoms, 50 k-points): 45 s on 16 vCPUs (AMD EPYC).", "Our DFT code, r²SCAN DFPT Γ-point phonons, permittivity and Born charges with their ground state (8 atoms, 128 k-points, further k-points of its own for the field's response): 83 s on 16 vCPUs (AMD EPYC).", "pydefect, finite-size charge corrections, 9 runs: 2 to 3 s each on 4 vCPUs (Intel Xeon), summing to 20 s.", "Its runs, timed or not, include those on the perfect crystal, and any on an element, but not those behind its hull of competing phases."]}}